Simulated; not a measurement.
{"property": "core-level binding energies and their shifts (XPS)", "surface": "bare TiN(100)", "species": "butanal (butanal), adsorbed whole. Its O is bonded to 1 Ti of the surface; 1 of its C is bonded to 1 Ti of the surface.", "structure_from": "r²SCAN+rVV10 in our DFT code relaxed it, after a search with a learned potential. It's the lowest structure found in which the adsorbate stays whole, and its reactions, which may lead lower, weren't searched for. In that functional it lies at -1.60 eV from the clean slab and the free adsorbate.", "series": ["Core levels after adsorption of aldehydes and ketones on bare TiN(100), changing the groups on the carbonyl", "Core levels after adsorption of butanal on the metals, nitrides and oxides that meet in selective deposition, changing the surface"], "slab": "The slab was cut from the bulk crystal, with 4 atomic layers. The lowest 2 are held at the bulk's places. Here its cell has 52 Ti, 52 N, 4 C, O and 8 H in all, on 1.16 nm², which makes 0.86 of the added species per nm².", "definition": "A binding energy is the energy that takes one electron out of that atom's core shell, with the other electrons relaxed and the nuclei held, as in the main line of an X-ray photoelectron spectrum (XPS). It counts from the Fermi level. For a shift from a gas, the clean face's work function is added. A shift is this line less the other, so that a positive one is a higher binding energy. Its initial-state part is the change in the depth of the shell's Kohn–Sham level without a hole, and its final-state part is the rest, which is negative where the hole is better screened. Satellites, multiplets and vibrations are left out.", "method": "Plane-wave PAW DFT in VASP 6.6.1, in r²SCAN, RPBE and PBEsol, all on that one structure, with a cutoff of 450 eV, real-space projectors, Gaussian smearing of 0.15 eV, a Γ-centred 3×3 mesh, and the Coulomb kernel cut off across the vacuum. The PAW files are Ti_sv, N_GW, C, O and H. Each energy is the difference of two self-consistent total energies, with and without the hole (ΔSCF). The hole is spherical and has no spin, and the rest of the core is frozen. The runs have no spin. The electron goes to the Fermi level. Our own classical correction, for a charge and its mirror image with the calculated dipole, takes out the repulsion of the hole's periodic images. Charges are Bader's, from critic2, and count the hole's own. They're only a rough guide to a shift, since a hole makes its atom's basin swell, and the border between two atoms of one element moves easily. So a species' gain of Bader electrons overstates what the hole draws from the slab, most of all where its atom is bonded to the surface. A bond here is a distance within about 0.4 Å of the sum of two covalent radii.", "scale": "The calculation gives only differences, so each functional is made to match one measured line of each element, which no shift depends on: O 1s at 539.9 eV in H2O gas (as given by Ozaki et al., 2016); C 1s at 290.84 eV in CH4 gas (as given by Wang and Chong, 2025); Ti 2p3/2 at 453.8 eV from the Fermi level in titanium (as given by the X-Ray Data Booklet); N 1s at 405.52 eV in NH3 gas (as given by Jana and Herbert, 2023).", "known_errors": "Our lab check was on faces of metals, clean and with atoms or small molecules. r²SCAN missed 19 measured shifts of the substrate's own top atoms by 0.07 eV on average, or 20% of their mean size (RPBE by 0.06 eV and PBEsol by 0.06 eV), and by 0.1 at most, and had the right sign in 15 of the 15 of 0.2 eV or more. It missed 34 binding energies by 0.20 eV on average, or 0.05% (RPBE by 0.26 eV and PBEsol by 0.27 eV), and by 0.7 at most. In a change of those from one species or surface to another it missed by 0.29 eV, or 23% of the changes' mean size. That met our own marks. It had no case like this one, with such a species on this sort of substrate, so these values' errors may be larger. The scale of Ti is set in a metallic crystal, and carries over to other materials less well. On such scales r²SCAN's binding energies of gases were off from measurements by -0.1 to +0.1 eV for Sn, -1.2 to -0.3 eV for Ti, -1.1 to -0.3 eV for Cr, +0.3 to +0.4 eV for Fe and +0.2 to +0.9 eV for Co (at most 0.3%), and no other element was tested. A distance between such a line and another element's has that error too, and shifts between like compounds should be surer. On the molecules by which we chose the PAW files, r²SCAN's shifts differed on average from those of all-electron PySCF, whose whole core relaxes, by 0.03 eV for O (2%; 8 molecules; 0.05 eV in the final-state part alone), 0.05 eV for C (1%; 10 molecules; 0.03 eV in the final-state part alone), 0.09 eV for Ti (3%; 3 molecules; 0.10 eV in the final-state part alone) and 0.04 eV for N (1%; 8 molecules; 0.02 eV in the final-state part alone). In tests on Al, Cu or Ru, a line moved by 0.02 eV on average and 0.07 at most with the holes twice as far apart, at the same coverage (6 holes, in PBEsol); by 0.01 eV on average and 0.02 at most with a finer k-mesh (6 holes, in PBEsol); by 0.04 eV on average and 0.14 at most with a cutoff of 600 eV and exact projectors (6 holes, in r²SCAN). At the top of a tall species the holes' distance moved one by 0.11 eV. No thicker slab of a metal was tested. No shift of a surface species from a free molecule was checked against measurements, and such a one also has the error of the face's vacuum level. The lines are for this coverage, and include the field of the species in the other cells. In three PBEsol tests outside metals, a quarter of the coverage moved a line by 0.14 to 0.37 eV, or 14 to 27% of the species' change to the vacuum level. A line also depends on its structure: bonds 0.02 Å shorter moved one molecule's Hf 4f by 0.22 eV.", "substrate": {"about": "Its own lines are of a hole in a supercell of 128 atoms of the bulk crystal, at the slab's calculated lattice. The scales' crystals have lattices of their own, so even a pure metal's line can differ a little from the one that sets its scale.", "binding_energy_eV": {"Ti 2p3/2": {"r²SCAN": 454.73, "RPBE": 454.75, "PBEsol": 454.76}, "N 1s": {"r²SCAN": 397.22, "RPBE": 397.22, "PBEsol": 397.43}}, "clean_face's_work_function_eV": {"r²SCAN": 2.71, "RPBE": 2.63, "PBEsol": 2.91}, "work_function_with_the_species_in_r²SCAN_eV": 3.16}, "lines": [{"line": "O 1s", "atom": "O1", "which_is": "O in butanal, bonded to C, and to Ti of the surface", "atoms_like_it_with_itself": 1, "bond_lengths_ang": {"C": [1.43], "surface Ti": [1.83]}, "height_over_the_clean_face's_outermost_heavy_atom_ang": 1.9, "binding_energy_eV": {"r²SCAN": 530.53, "RPBE": 530.49, "PBEsol": 530.62}, "shifts": [{"from": "free butanal's O bonded to C", "eV": {"r²SCAN": -4.96, "RPBE": -5.03, "PBEsol": -4.76}, "initial-state_part_in_r²SCAN_eV": -1.26, "final-state_part_in_r²SCAN_eV": -3.7}], "in_r²SCAN": {"bader_charge_without_and_with_the_hole_e": [-1.1, -0.71], "species'_gain_of_bader_electrons_with_the_hole": 0.62, "correction_for_the_hole's_images_already_included_eV": -0.02}}, {"line": "C 1s", "atom": "C2", "which_is": "C in butanal, bonded to H, O and C, and to Ti of the surface", "atoms_like_it_with_itself": 1, "bond_lengths_ang": {"H": [1.11], "O": [1.43], "C": [1.52], "surface Ti": [2.26]}, "height_over_the_clean_face's_outermost_heavy_atom_ang": 2.1, "binding_energy_eV": {"r²SCAN": 284.53, "RPBE": 284.49, "PBEsol": 284.59}, "shifts": [{"from": "free butanal's C bonded to H, O and C", "eV": {"r²SCAN": -6.42, "RPBE": -6.33, "PBEsol": -6.1}, "initial-state_part_in_r²SCAN_eV": -2.81, "final-state_part_in_r²SCAN_eV": -3.61}], "in_r²SCAN": {"bader_charge_without_and_with_the_hole_e": [0.2, -0.57], "species'_gain_of_bader_electrons_with_the_hole": 0.6, "correction_for_the_hole's_images_already_included_eV": -0.04}}, {"line": "C 1s", "atom": "C3", "which_is": "C in butanal, bonded to 2 H and 2 C", "atoms_like_it_with_itself": 1, "bond_lengths_ang": {"H": [1.1, 1.1], "C": [1.52, 1.53]}, "height_over_the_clean_face's_outermost_heavy_atom_ang": 3.2, "doubt": "With a hole in every cell the work function is under 2 eV, so the species probably draws too many electrons. In one such test, putting the holes twice as far apart cut those by 30%, and the line by 0.11 eV.", "binding_energy_eV": {"r²SCAN": 285.19, "RPBE": 285.17, "PBEsol": 285.12}, "shifts": [{"from": "free butanal's C bonded to 2 H and 2 C (the one at 291.14 eV in r²SCAN, 1.50 and 1.52 Å from its heavy neighbours)", "eV": {"r²SCAN": -3.25, "RPBE": -3.27, "PBEsol": -3.16}, "initial-state_part_in_r²SCAN_eV": -1.23, "final-state_part_in_r²SCAN_eV": -2.02}], "in_r²SCAN": {"bader_charge_without_and_with_the_hole_e": [0.01, -1.04], "species'_gain_of_bader_electrons_with_the_hole": 0.47, "correction_for_the_hole's_images_already_included_eV": -0.13}}, {"line": "C 1s", "atom": "C4", "which_is": "C in butanal, bonded to 2 H and 2 C", "atoms_like_it_with_itself": 1, "bond_lengths_ang": {"H": [1.09, 1.11], "C": [1.52, 1.53]}, "height_over_the_clean_face's_outermost_heavy_atom_ang": 2.9, "doubt": "With a hole in every cell the work function is under 2 eV, so the species probably draws too many electrons. In one such test, putting the holes twice as far apart cut those by 30%, and the line by 0.11 eV.", "binding_energy_eV": {"r²SCAN": 285.58, "RPBE": 285.52, "PBEsol": 285.44}, "shifts": [{"from": "free butanal's C bonded to 2 H and 2 C (the one at 290.87 eV in r²SCAN, 1.52 and 1.52 Å from its heavy neighbours)", "eV": {"r²SCAN": -2.59, "RPBE": -2.68, "PBEsol": -2.58}, "initial-state_part_in_r²SCAN_eV": -0.4, "final-state_part_in_r²SCAN_eV": -2.19}], "in_r²SCAN": {"bader_charge_without_and_with_the_hole_e": [0.07, -1.08], "species'_gain_of_bader_electrons_with_the_hole": 0.44, "correction_for_the_hole's_images_already_included_eV": -0.1}}, {"line": "C 1s", "atom": "C5", "which_is": "C in butanal, bonded to 3 H and C", "atoms_like_it_with_itself": 1, "bond_lengths_ang": {"H": [1.09, 1.09, 1.09], "C": [1.52]}, "height_over_the_clean_face's_outermost_heavy_atom_ang": 4.0, "doubt": "With a hole in every cell the work function is under 2 eV, so the species probably draws too many electrons. In one such test, putting the holes twice as far apart cut those by 30%, and the line by 0.11 eV. The hole draws much of an electron from the slab, although it lies over 4 Å above the surface. That state may be weak in a spectrum, whose main line would then lie higher.", "binding_energy_eV": {"r²SCAN": 286.09, "RPBE": 285.96, "PBEsol": 285.91}, "shifts": [{"from": "free butanal's C bonded to 3 H and C", "eV": {"r²SCAN": -2.0, "RPBE": -2.16, "PBEsol": -2.0}, "initial-state_part_in_r²SCAN_eV": -0.54, "final-state_part_in_r²SCAN_eV": -1.46}], "in_r²SCAN": {"bader_charge_without_and_with_the_hole_e": [0.06, -1.15], "species'_gain_of_bader_electrons_with_the_hole": 0.57, "correction_for_the_hole's_images_already_included_eV": -0.09}}, {"line": "Ti 2p3/2", "atom": "Ti6", "which_is": "surface Ti bonded to 5 N, and to O of the species", "atoms_like_it_with_itself": 1, "bond_lengths_ang": {"N": [2.13, 2.14, 2.15, 2.15, 2.3], "species O": [1.83]}, "height_over_the_clean_face's_outermost_heavy_atom_ang": 0.2, "binding_energy_eV": {"r²SCAN": 455.49, "RPBE": 455.41, "PBEsol": 455.38}, "shifts": [{"from": "the substrate's own line", "eV": {"r²SCAN": 0.76, "RPBE": 0.65, "PBEsol": 0.62}, "initial-state_part_in_r²SCAN_eV": 0.59, "final-state_part_in_r²SCAN_eV": 0.17}], "in_r²SCAN": {"bader_charge_without_and_with_the_hole_e": [2.01, 1.65], "correction_for_the_hole's_images_already_included_eV": 0.0}}, {"line": "Ti 2p3/2", "atom": "Ti7", "which_is": "surface Ti bonded to 5 N, and to C of the species", "atoms_like_it_with_itself": 1, "bond_lengths_ang": {"N": [2.11, 2.12, 2.14, 2.15, 2.18], "species C": [2.26]}, "height_over_the_clean_face's_outermost_heavy_atom_ang": 0.1, "binding_energy_eV": {"r²SCAN": 455.0, "RPBE": 454.93, "PBEsol": 454.9}, "shifts": [{"from": "the substrate's own line", "eV": {"r²SCAN": 0.27, "RPBE": 0.17, "PBEsol": 0.14}, "initial-state_part_in_r²SCAN_eV": 0.23, "final-state_part_in_r²SCAN_eV": 0.04}], "in_r²SCAN": {"bader_charge_without_and_with_the_hole_e": [1.89, 1.51], "correction_for_the_hole's_images_already_included_eV": 0.0}}], "agreement_of_the_functionals": {"shifts_whose_sign_they_agree_on": 7, "shifts_whose_sign_they_disagree_on": 0, "their_mean_span": "0.18 eV, or 6% of the shifts' mean size"}, "clean_face's_top_atoms'_binding_energies_in_r²SCAN_eV": ["Ti bonded to 5 N, 0.2 Å deep: 454.80", "Ti bonded to 6 N, 2.2 Å deep: 454.55"], "structure": {"about": "In Å, with z along the outward normal. The atoms with lines are numbered, and the rest of the species and the slab's nearest atoms follow.", "cell_ang": [[10.77, 0.0, 0.0], [0.0, 10.77, 0.0], [0.0, 0.0, 22.0]], "atoms": ["O1 0.00 0.00 0.00", "C2 0.72 1.22 0.20", "C3 1.77 1.04 1.30", "C4 2.96 0.16 0.95", "C5 3.87 -0.14 2.13", "Ti6 -0.39 -0.49 -1.72", "Ti7 1.26 1.97 -1.86", "H 4.73 -0.75 1.84", "H 3.32 -0.69 2.90", "H 4.24 0.78 2.58", "H 3.57 0.69 0.19", "H 2.60 -0.78 0.50", "H 2.13 2.03 1.59", "H 1.28 0.60 2.19", "H -0.01 1.97 0.56", "N 3.32 2.39 -1.92", "N 0.83 4.05 -1.91", "N 0.02 -2.57 -1.93", "N -2.47 -0.91 -1.92", "N 1.71 -0.11 -2.05", "N -0.86 1.59 -2.03", "N 1.25 1.98 -4.04", "Ti 3.75 0.32 -2.06", "N -0.40 -0.50 -4.02", "Ti 2.09 -2.17 -2.09", "Ti 2.91 4.46 -2.06", "Ti -1.24 3.65 -2.08", "Ti -2.90 1.16 -2.08", "Ti -2.05 -2.98 -2.06", "Ti 3.30 2.39 -4.07", "N 4.16 -1.76 -1.93", "Ti -0.79 1.55 -4.09", "Ti 0.84 4.03 -4.08", "Ti 1.65 -0.07 -4.09", "N -4.96 0.74 -1.92", "Ti 0.01 -2.54 -4.08", "Ti -2.45 -0.91 -4.08"]}, "run_times": ["the ground state of a slab in VASP, in PBEsol and then RPBE and then r²SCAN (117 atoms): 3,956 s on 16 vCPUs (AMD EPYC).", "a core hole of a slab in VASP, in PBEsol and then RPBE and then r²SCAN, 7 runs (117 atoms): 2,567 to 5,008 s each on 16 vCPUs (AMD EPYC, Intel Xeon)."]}